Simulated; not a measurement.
{"formula": "FeSe2", "space_group": "Pnnm", "property": "point defect", "of": {"defect": "Br on Se's site"}, "method": {"name": "HSE06 supercell at one k-point, with the atoms held where r²SCAN left them after a search in PBEsol, and corrected for its size", "program": "VASP 6.6.1, with our DFT code for the band gap and the permittivities, our DFT code for the step to the valence-band top, and pydefect 0.10.1 for the correction", "known_error": "Twenty donors' levels were 0.13 eV from measured ones on average, but the eight deeper than 0.1 eV were 0.3 off and the worst 1.2. Any check of this hybrid's levels against measurement, here or in the notes, used r²SCAN's step from the supercell's highest filled level to the valence-band top. None was repeated with the hybrid's own step, which is used here. That step is calculated in our DFT code, and is taken to be the same in VASP."}, "notes": ["Charges from +1 to −1 were calculated, in a supercell of 48 atoms whose images lie 9.6 Å apart. There, at one mean-value k-point, away from Γ, VASP relaxed ten defect structures with PBEsol, and then, with r²SCAN, the best at each charge that the defect held. A relaxation stops, often at its first step in the second functional, once it is predicted to gain under 4 meV more in the first or 8 meV in the second, and that gain is counted. One that runs out of steps may have up to 50 meV left. The size correction (after Kumagai and Oba) uses a static permittivity of 18 to 27 by axis.", "Only the nearest neighbours are listed, so longer bonds may be left out."], "caution": "Some of these results are doubtful; see the notes after them.", "values": {"host_band_gap_eV": 1.59, "stable_charges": [1, 0, -1], "transition_levels": [{"charges": "+1/0", "above_valence_band_eV": 0.68, "below_conduction_band_eV": 0.92}, {"charges": "0/-1", "above_valence_band_eV": 1.53, "below_conduction_band_eV": 0.06}]}, "structure": {"cell": {"a": 4.783, "b": 5.759, "c": 3.583}, "sites": [["Fe", "2a", 0, 0, 0], ["Se", "4g", 0.2133, 0.3697, 0]], "relaxed_in": "r²SCAN", "starting_structure": "a measured one from the Crystallography Open Database"}, "ground_state": {"method": "r²SCAN", "program": "our DFT code", "energy_above_hull_meV_per_atom": null, "magnetic_order": "none"}, "notes_on_the_results": {"notes": ["VASP then ran HSE06 on three of the defect's structures and on the perfect cell, with the atoms held. Those are the states that were stable in r²SCAN or might become so, and the hybrid hasn't tested any other charge. The valence-band top is the perfect cell's highest level, moved by HSE06's own step from its k-point to the true top, and the gap of 1.6 eV is HSE06's by our DFT code. The step from the perfect cell's highest filled level to the valence-band top is 0.41 eV, by two HSE06 runs in our DFT code on r²SCAN's structures: the perfect supercell at its one k-point, and the crystal's own cell on a k-mesh. Having only one k-point shifts that level, usually downwards through the exact exchange, and counting the step from it cancels that error.", "As the Fermi level rises through the gap, the defect's charge goes from +1 to 0, then −1. (+1/0) lies 0.68 eV above the valence-band top and 0.92 eV below the conduction-band bottom. (0/−1) lies 1.53 eV above the valence-band top and 0.06 eV below the conduction-band bottom.", "Counting from the valence-band top, the study from r²SCAN's energies, in the same gap, has (+1/0) at 0.86 eV; (0/−1) at 1.32 eV.", "At a charge of +1, it has 3 Fe at 2.37 to 2.42 Å and 1 Se at 2.73 Å, where Se had 3 Fe at 2.37 Å and 1 Se at 2.53 Å. At a charge of 0, with one unpaired electron and 34% of the atoms' spin on one Se, it has 3 Fe at 2.38 to 2.42 Å and 1 Se at 2.88 Å, where Se had 3 Fe at 2.37 Å and 1 Se at 2.53 Å. At a charge of −1, it has 3 Fe at 2.40 Å, where Se had 3 Fe at 2.37 Å and 1 Se at 2.53 Å (of which 1 Se is now 2.95 Å away).", "At a charge of −1, HSE06 leaves a force of 0.8 eV/Å, net of any in the perfect cell, on an atom, so that state might gain up to some tenths of an eV by relaxing.", "The level (0/−1) lies so near the conduction-band bottom that the charge −1 may not be stable. HSE06 may make the gap of a non-magnetic compound of Fe far too wide, as it does pyrite's by over 1 eV, so levels may lie nearer one edge or both than is given.", "The remaining notes are on the crystal's structure and ground state.", "At its size, the gap in r²SCAN is typically 20 to 40% too narrow, by our tests, and can be under half the real one."]}, "run_times": {"this_property": ["Our DFT code, r²SCAN single point (6 atoms, 90 k-points): 5 s on 4 vCPUs (AMD EPYC).", "Our DFT code, HSE06 single point with band energies (6 atoms, 192 k-points, bands at 8 k-points): 1.9 min on 16 vCPUs (AMD EPYC).", "Our DFT code, r²SCAN single point with band energies (6 atoms, 250 k-points, bands at 4 k-points): 8 s on 4 vCPUs (AMD EPYC).", "Our DFT code, r²SCAN DFPT Γ-point phonons, permittivity and Born charges with their ground state (6 atoms, 240 k-points, further k-points of its own for the field's response): 24 s on 16 vCPUs (AMD EPYC).", "pydefect, finite-size charge corrections, 12 runs: 2 to 3 s each on 4 vCPUs (AMD EPYC), summing to 25 s.", "Our DFT code, HSE06 single point of the perfect supercell for the step to the valence-band top (48 atoms, 1 k-point): 33 s on 16 vCPUs (Intel Xeon).", "Our DFT code, HSE06 single point with band edges for the step to the valence-band top (6 atoms, 210 k-points): 21 s on 16 vCPUs (Intel Xeon).", "Its runs, timed or not, include those on the perfect crystal, and the semilocal search for the defect's structures."]}}